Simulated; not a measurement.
{"formula": "Ba2ZnF6", "space_group": "I4/mmm", "property": "orbital make-up of the electronic states", "method": {"name": "r²SCAN, with Löwdin's projections of the states", "program": "our DFT code", "known_error": "In our tests on 61 crystals, our DFT code and VASP agreed within 0.05 eV on a centre and 1 point on a share nine times in ten, but another choice of orbitals often changes a share by 10 to 60% of itself, and typically moves a centre by 0.1 eV, or by 0.3 for an early metal's d and 0.7 for a metal's p."}, "notes": ["Our DFT code projects the states on free atoms' orbitals, made orthogonal by Löwdin's method, and our own script averages over energy, so counts and shares are approximate.", "A shell's centre is the mean energy of the middle 80% of its filled states, over all its element's atoms, and its marks are the means around their 10% and 90% points. Its count includes its share of the bonds, so a formally empty shell has one too.", "What a shell has below the lowest energy that is counted, as in the 2s bands of N, O and F, is left out, so its count can be short.", "In our tests against measurement (in arXiv:1505.05245 and arXiv:2007.11150), r²SCAN put the d states of Zn and Cd 1.6 to 3.2 eV too high.", "Energies are from the valence-band top, and states are counted down to −12 eV, or −17 for Ba 5p and Zn 3d. A shell may have gaps between its marks, so its centre is a mean and needn't be a level. Weight in a distant band can pull a mark far out, and the centre too.", "The shares of the highest filled and the lowest empty state are means over any states that are degenerate with them. Those within 0.3 eV can differ, since a flatter band nearby can outweigh that state.", "The empty d shell of Ba is projected on for the shares, and not for the counts.", "The d shell of Ba is wide enough to take in part of the neighbours' states, so its weight in the filled states can be too high.", "These states are calculated without spin–orbit coupling, which would split Ba 5p.", "The remaining notes are on the crystal's structure and ground state.", "The gap of a halide in r²SCAN is typically 25 to 35% too narrow, by our tests."], "caution": "Some of these results are doubtful; see the notes after them.", "structure": {"cell": {"a": 4.123, "c": 15.961}, "sites": [["Ba", "4e", 0, 0, 0.3496], ["Zn", "2a", 0, 0, 0], ["F", "4c", 0, 0.5, 0], ["F", "4d", 0, 0.5, 0.25], ["F", "4e", 0, 0, 0.1212]], "relaxed_in": "r²SCAN", "starting_structure": "a calculated one from the Materials Project"}, "values": {"filled_shells": {"Ba 5p": {"electrons_per_atom": 5.9, "centre_eV": -9.54, "lower_mark_eV": -9.8, "upper_mark_eV": -8.5}, "Zn 3d": {"electrons_per_atom": 9.9, "centre_eV": -3.19, "lower_mark_eV": -4.7, "upper_mark_eV": -1.0}, "F 2p": {"electrons_per_atom": 5.8, "centre_eV": -2.25, "lower_mark_eV": -4.4, "upper_mark_eV": -1.2}}, "shares_within_0.3_eV_of_the_valence_band_top_percent": {"F 2p": 61, "Zn 3d": 38, "the rest": 1}, "shares_within_0.3_eV_of_the_conduction_band_bottom_percent": {"F 2p": 8, "Ba 5d": 4, "Zn 3d": 1, "the rest": 87}, "shares_of_the_highest_filled_state_percent": {"F 2p": 61, "Zn 3d": 37, "the rest": 1}, "shares_of_the_lowest_empty_state_percent": {"F 2p": 6, "Ba 5d": 3, "Zn 3d": 1, "the rest": 90}}, "ground_state": {"method": "r²SCAN", "program": "our DFT code", "energy_above_hull_meV_per_atom": 4, "magnetic_order": "none"}, "notes_on_the_results": {"notes": ["The highest energy at which Ba 5p holds most of the states is −9.17 eV, and the next band begins 3.45 eV above that.", "The rest of the states lies in shells that aren't named, such as most elements' outer s, or in no orbital, as between the atoms. At the conduction-band bottom it is so large that the named shells are a poor description. Most metals' empty p shells aren't projected on, so their neighbours' counts and shares take in part of that weight."]}, "run_times": {"this_property": ["Our DFT code, r²SCAN single point with density of states, 2 runs (9 atoms, 7×7×7 k-mesh, 14×14×14 k-mesh for the density of states): 7 to 26 s each on 16 vCPUs.", "Of these, the runs added for the analysis of the shells used 1.9 vCPU-minutes.", "Of these, the runs added for the analysis of the band edges used 6.9 vCPU-minutes."]}}